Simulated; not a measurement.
{"formula": "AuGeP2", "space_group": "I-42d", "property": "orbital make-up of the electronic states", "method": {"name": "r²SCAN, with Löwdin's projections of the states", "program": "our DFT code", "known_error": "In our tests on 61 crystals, our DFT code and VASP agreed within 0.05 eV on a centre and 1 point on a share nine times in ten, but another choice of orbitals often changes a share by 10 to 60% of itself, and typically moves a centre by 0.1 eV, or by 0.3 for an early metal's d and 0.7 for a metal's p."}, "notes": ["Our DFT code projects the states on free atoms' orbitals, made orthogonal by Löwdin's method, and our own script averages over energy, so counts and shares are approximate.", "A shell's centre is the mean energy of the middle 80% of its filled states, over all its element's atoms, and its marks are the means around their 10% and 90% points. Its count includes its share of the bonds, so a formally empty shell has one too.", "Energies are from the Fermi level, and states are counted down to −12 eV, or −17 for Ge 4s, Ge 4p and P 3p. A shell may have gaps between its marks, so its centre is a mean and needn't be a level. Weight in a distant band can pull a mark far out, and the centre too.", "Densities of states are of both spins, and are converged to about 5%, except beside narrow peaks and in dips. Those at the Fermi level are averaged over about 0.1 eV, so beside a steep edge they take in its tail.", "The rest of the states lies in shells that aren't named, such as most elements' outer s, or in no orbital, as between the atoms. Most metals' empty p shells aren't projected on, so their neighbours' counts and shares take in part of that weight.", "These states are calculated without spin–orbit coupling, which would split Au 5d."], "structure": {"cell": {"a": 5.563, "c": 10.72}, "sites": [["Au", "4a", 0, 0, 0], ["Ge", "4b", 0, 0, 0.5], ["P", "8d", 0.2577, 0.25, 0.125]], "relaxed_in": "r²SCAN", "starting_structure": "a calculated one from the Alexandria database"}, "values": {"filled_shells": {"Au 5d": {"electrons_per_atom": 9.5, "centre_eV": -4.99, "lower_mark_eV": -6.4, "upper_mark_eV": -2.3}, "Ge 4s": {"electrons_per_atom": 1.3, "centre_eV": -9.82, "lower_mark_eV": -13.3, "upper_mark_eV": -4.6}, "Ge 4p": {"electrons_per_atom": 2.4, "centre_eV": null, "lower_mark_eV": null, "upper_mark_eV": -1.7}, "P 3p": {"electrons_per_atom": 3.7, "centre_eV": -3.89, "lower_mark_eV": -7.4, "upper_mark_eV": -0.7}}, "states_at_the_fermi_level_per_eV_per_atom": 0.49, "mean_states_per_eV_per_atom_in_ranges_from_the_fermi_level": {"−1.5 to 0 eV": 0.44, "−0.3 to 0 eV": 0.42, "0 to 0.3 eV": 0.53, "0 to 1.5 eV": 0.17}, "shares_at_the_fermi_level_percent": {"P 3p": 64, "Au 5d": 19, "Ge 4p": 6, "Ge 4s": 1, "the rest": 10}, "states_at_the_fermi_level_per_eV_per_atom_of_its_element": {"Au 5d": 0.37, "Ge 4s": 0.026, "Ge 4p": 0.12, "P 3p": 0.63}}, "ground_state": {"method": "r²SCAN", "program": "our DFT code", "energy_above_hull_meV_per_atom": 133, "magnetic_order": "none"}, "notes_on_the_results": {"notes": ["Part of Ge 4p lies far down, among the s bands, which pull its lower mark down to −11.7 eV, and can pull its centre too, which comes out at −5.33 eV, so neither is given as a value.", "Within 1.5 eV of the Fermi level the density of states, per eV and atom and averaged over about 0.1 eV, is highest (0.63) at −1.00 eV. It stays above half of that from −2.58 to +0.33 eV, which reaches beyond those 1.5 eV. Unaveraged, it is under 0.002, as in a gap or a very light band, from about +1.06 to +1.56 eV."]}, "run_times": {"this_property": ["Our DFT code, r²SCAN single point with density of states (8 atoms, 7×7×7 k-mesh, 13×13×13 k-mesh for the density of states): 29 s on 16 vCPUs (Intel Xeon)."]}}